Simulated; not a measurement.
{"formula": "PbO", "space_group": "Pbcm", "property": "point defect", "of": {"defect": "Sr on Pb's site"}, "method": {"name": "HSE06 supercell at one k-point, with the atoms held where r²SCAN+rVV10 left them after a search in PBEsol, and corrected for its size", "program": "VASP 6.6.1, with our DFT code for the band gap and the permittivities, and pydefect 0.10.1 for the correction", "known_error": "This sort of defect wasn't checked systematically, but donors' levels deeper than 0.1 eV were 0.3 eV from measured ones on average, and anion vacancies' 0.5 eV."}, "notes": ["Charges from +4 to −2 were calculated, in a supercell of 64 atoms whose images lie 11.1 Å apart. There, at one mean-value k-point, away from Γ, VASP relaxed 22 defect structures with PBEsol, and then, with r²SCAN+rVV10, the best at each charge that the defect held. A relaxation stops, often at its first step in the second functional, once it is predicted to gain under 4 meV more in the first or 8 meV in the second, and that gain is counted. One that runs out of steps may have up to 50 meV left. The size correction (after Kumagai and Oba) uses a static permittivity of 9 to over 200 by axis.", "An electron that might trap itself beside it wasn't sought. This Sr has no valence electron left to give once the defect's charge is 0, so at +2 the further holes are on the host's atoms. Only the nearest neighbours are listed, so longer bonds may be left out.", "In such a compound of Pb, HSE06's gap may be too wide as well as too narrow, and the levels' depths err with it.", "The remaining notes are on the crystal's structure and ground state.", "The crystal's relaxation began in space group Pca2_1 with 8 atoms in the primitive cell, and ended within 0.03 Å of the higher symmetry of space group Pbcm.", "The gap in r²SCAN+rVV10 is typically 20 to 30% too narrow, by our tests.", "With spin–orbit coupling a gap in r²SCAN+rVV10 is usually too narrow, so it needn't be nearer the real one than the gap without."], "caution": "Some of these results are doubtful; see the notes after them.", "values": {"host_band_gap_eV": 2.96, "stable_charges": null, "transition_levels": [{"charges": "+2/+1", "above_valence_band_eV": null, "below_conduction_band_eV": null}, {"charges": "+1/0", "above_valence_band_eV": null, "below_conduction_band_eV": null}]}, "structure": {"cell": {"a": 5.93, "b": 5.508, "c": 4.706}, "sites": [["Pb", "4d", 0.2298, 0.0109, 0.25], ["O", "4d", 0.1329, 0.407, 0.25]], "relaxed_in": "r²SCAN+rVV10", "starting_structure": "a calculated one from the Materials Project"}, "ground_state": {"method": "r²SCAN+rVV10", "program": "our DFT code", "energy_above_hull_meV_per_atom": 0, "magnetic_order": "none"}, "notes_on_the_results": {"notes": ["VASP then ran HSE06 on three of the defect's structures and on the perfect cell, with the atoms held. Those are the states that were stable in r²SCAN or might become so, and the hybrid hasn't tested any other charge. The valence-band top is the perfect cell's highest level, moved by r²SCAN's step from its k-point to the true top, and the gap of 3.0 eV is HSE06's by our DFT code. These values leave out spin–orbit coupling, which narrows the ground state's gap by 0.12 eV.", "The study in r²SCAN has these doubts. A hole traps itself beside it by 0.41 eV, and in the perfect crystal by perhaps 0.27 eV, so the defect hardly binds it, and the energy and levels at a charge of +1 aren't counted. The hybrid ran only on its structures, so a level beside a charge of +1 isn't settled here either.", "As the Fermi level rises through the gap, the defect's charge seems to go from +2 to +1, then 0. (+2/+1) isn't settled, and came out 0.22 eV above the valence-band top and 2.73 eV below the conduction-band bottom. (+1/0) isn't settled, and came out 0.31 eV above the valence-band top and 2.65 eV below the conduction-band bottom. No negative state was found to be stable in the gap.", "Counting from the valence-band top, the study from r²SCAN+rVV10's energies, in the same gap, has (+1/0) at 0.41 eV. That study's energy at a charge of +1 isn't plain r²SCAN's, whose self-interaction tends to spread a carrier. The trapped hole's energy is taken from its orbital, as calculated in the same structure without that carrier. Not all of that study's levels are settled.", "At a charge of 0, it has 4 O at 2.38 to 2.49 Å, where Pb had 4 O at 2.23 to 2.46 Å. At a charge of +1, with one unpaired electron and 73% of the atoms' spin on two O and one Pb, it has 5 O at 2.38 to 2.86 Å, where Pb had 4 O at 2.23 to 2.46 Å, and lies 0.3 Å off the site. At a charge of +2, it has 5 O at 2.41 to 2.77 Å, where Pb had 4 O at 2.23 to 2.46 Å, and lies 0.5 Å off the site, and one O atom has moved 1.1 Å off its site, and two O have formed a bond of 1.50 Å.", "With self-interaction taken out, the study in r²SCAN traps a hole 0.41 eV from the valence-band top, at a charge of +1. Methods can differ by half an eV or more on such a carrier, even on one structure.", "That near the valence-band top, and at so high a charge, (+2/+1) may not lie in the gap at all, given the error of the correction for the cell's size."]}, "run_times": {"this_property": ["Our DFT code, r²SCAN single point, 2 runs (8 atoms): 5 s (72 k-points) and 8 s (240 k-points) on 4 vCPUs (AMD EPYC 9R45).", "Our DFT code, r²SCAN single point with band energies, 4 runs (8 atoms): from 6 s (72 k-points, bands at 15 k-points) to 11 s (72 k-points, bands at 91 k-points) on 4 vCPUs, summing to 37 s.", "Our DFT code, r²SCAN single point with band energies (8 atoms, 72 k-points, bands at 49 k-points): 4 s on 16 vCPUs (AMD EPYC).", "Our DFT code, HSE06 single point with band energies (8 atoms, 64 k-points, bands at 5 k-points): 53 s on 16 vCPUs (AMD EPYC).", "Our DFT code, r²SCAN DFPT Γ-point phonons, permittivity and Born charges with their ground state (8 atoms, 96 k-points, further k-points of its own for the field's response): 1.8 min on 4 vCPUs (Intel Xeon Platinum 8375C).", "Our DFT code, r²SCAN DFPT Γ-point phonons with their ground state (8 atoms, 384 k-points): 72 s on 4 vCPUs (AMD EPYC 9R45).", "pydefect, finite-size charge corrections, 31 runs: 2 to 9 s each on 4 vCPUs, summing to 1.9 min.", "Its runs, timed or not, include those on the perfect crystal, and the semilocal search for the defect's structures."]}}